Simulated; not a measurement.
{"formula": "Cs3K(TeO3)2", "space_group": "P-3m1", "property": "spin–orbit splittings at the band edges", "method": {"name": "r²SCAN with spin–orbit coupling", "program": "dft", "known_error": "In our tests on 11 semiconductors with no atom heavier than tellurium, r²SCAN's split-off energies were typically 5% under the measured ones (in Carrier and Wei, arXiv:cond-mat/0403409), while its gaps are usually too narrow, and its spin splittings have had only one test against measurement (Sakano et al., arXiv:1205.3005)."}, "notes": ["The bands, and so the gap, were made self-consistent with spin–orbit coupling, with no atom moved.", "The crystal has an inversion, which with time reversal keeps every level twofold, so no band's spins are split.", "Coordinates of k are in the reciprocal axes of the conventional cell.", "The remaining notes are on the crystal's structure and ground state.", "The gap in r²SCAN+rVV10 is typically 20 to 30% too narrow, by our tests."], "values": {"r²SCAN_gap_without_the_coupling_eV": 3.82, "r²SCAN_gap_with_the_coupling_eV": 3.82, "valence_top_at": "near k = (0, 0, 0.33)", "conduction_bottom_at": "K", "valence_spin_splitting_meV": 0, "valence_spin_splitting_coefficient_α_eV_Å": 0, "conduction_spin_splitting_meV": 0, "conduction_spin_splitting_coefficient_α_eV_Å": 0}, "structure": {"cell": {"a": 6.52, "c": 7.823}, "sites": [["Cs", "1a", 0, 0, 0], ["Cs", "2d", "1/3", "2/3", 0.3565], ["K", "1b", 0, 0, 0.5], ["Te", "2d", "1/3", "2/3", 0.8233], ["O", "6i", 0.1869, 0.8131, 0.7155]], "relaxed_in": "r²SCAN+rVV10", "starting_structure": "a calculated one, made by putting other elements into a structure from the Materials Project or the Crystallography Open Database and relaxing it with the learned potential PET-OMat"}, "ground_state": {"method": "r²SCAN+rVV10", "program": "dft", "energy_above_hull_meV_per_atom": 0, "magnetic_order": "none"}, "notes_on_the_results": {"notes": ["Without the coupling, neither edge is a threefold level that lies clear of the other bands, so no split-off energy is given.", "The remaining notes are on the crystal's structure and ground state.", "The crystal's relaxation began in space group C2/m with 12 atoms in the primitive cell, and ended within 0.03 Å of the higher symmetry of space group P-3m1."]}, "run_times": {"this_property": ["r²SCAN single point, 2 runs (12 atoms): 5 s (36 k-points) and 25 s (144 k-points) on 4 vCPUs (AMD EPYC).", "r²SCAN single point with band energies, 2 runs (12 atoms, 36 k-points): 7 s (bands at 78 k-points) and 8 s (bands at 63 k-points) on 16 vCPUs (AMD EPYC).", "r²SCAN single point with band energies (12 atoms, 36 k-points, bands at 12 k-points): 12 s on 4 vCPUs (AMD EPYC).", "r²SCAN+SOC single point with band energies (12 atoms, 36 k-points, with a search for the band edges over many further k-points): 13 s on 16 vCPUs (AMD EPYC).", "Together these used 10 vCPU-minutes."]}}